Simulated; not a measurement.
{"material": "amorphous Dy₀.₆Ga₀.₄O₁.₅ on 4H-SiC", "family": "amorphous insulators on GaN and silicon carbide", "design": {"channel": "4H-SiC", "host": "Dy", "guest": "Ga", "share": 0.4, "nitrogen": 0}, "what": "one periodic stack of amorphous Dy₀.₆Ga₀.₄O₁.₅ and 4H-SiC(0001), with two interfaces", "formula": "Dy24Ga16C120H24O72Si120", "method": "Quenched from the melt with the learned potential PET-MAD, and partly relaxed in r²SCAN (our DFT code) with the channel's inner planes held. The barriers use this stack's line-up, HSE06 edges for the channel, and dielectric-dependent PBE0 edges for the vibrating glass. The channel is two mirrored halves, whose backs are capped with hydrogen and face each other across a gap.", "check_against_measurements": {"summary": "Barriers for holes were compared with 18 photoemission values from three groups, mostly of simple oxides on GaN. A change of insulator within one group's values was 0.63 eV off, against 1.03 eV for predicting no change, but among the metal oxides alone it was hardly better than predicting no change. Barriers for electrons failed the same check (1.6 eV off, no better than no change), and oxynitrides, the interface's own dipole and the other properties are unchecked.", "properties": {"barrier for holes": {"bar": "missed, with an error in a change of 0.63 eV, where 0.5 was allowed and predicting no change gives 1.03", "least_change_taken_as_resolved": "0.65 eV"}}, "failed": {"barrier for electrons": "an error in a change of 1.63 eV, against a bar of 0.50 and 1.60 for predicting no change"}}, "known_limit": "Against 12 measured cases on GaN and SiC, ten of this method's conduction edges were within about 0.8 eV, as often high as low. MgO's was about 3 eV too low, and that of an oxide of Al and Ti 1.5 eV too high. So a change in the barrier for electrons between insulators was no better than predicting none. Where our DFT code holds a lanthanide's 4f shell in the core, it uses pslibrary's PAW files with an added f projector. That projector was set by agreement with VASP, so a repeat in VASP isn't wholly independent.", "caveats": ["The learned potential treated Dy as Y. DFT has Dy with its 4f shell in the core, so the edges leave out any 4f levels.", "By our own rule, a cell is partly crystallised if its cations' strongest Bragg peak is over half a perfect crystal's. Glassy ones have 0.15 to 0.4 of it, and some lie between.", "The hybrid's gaps of these glasses can miss those of real films by about 2 eV either way. Silica's is 9.9 eV against a measured 8.9 (Afanas'ev and Stesmans, 2000), and MgO's barriers on GaN are 2.3 eV for holes and 0.1 for electrons, against a measured 1.2 and 2.8 (Supardan and colleagues, 2019)."], "quench_ps": 13.8, "partly_crystallised": false, "strongest_bragg_peak_of_the_cations": 0.358, "barriers_ev": {"electrons": -0.008, "holes": 2.206}, "r2scan_gap_at_one_k_point_ev": 2.346, "largest_force_left_ev_angstrom": 0.072, "structure_from_learned_potential": {"lattice_angstrom": [[9.228, 5.328, 0.0], [-9.228, 5.328, 0.0], [0.0, 0.0, 45.648]], "sites_fractional": [["Si", 0.9959, 0.4971, 0.6], ["Si", 0.1661, 0.8367, 0.6015], ["Si", 0.9951, 0.9974, 0.6018], ["Si", 0.1586, 0.3316, 0.6017], ["Si", 0.3317, 0.6659, 0.6013], ["Si", 0.3281, 0.1651, 0.6016], ["Si", 0.5009, 0.5018, 0.6], ["Si", 0.6658, 0.8359, 0.6001], ["Si", 0.4969, 0.9996, 0.5983], ["Si", 0.6649, 0.334, 0.5989], ["Si", 0.832, 0.665, 0.5997], ["Si", 0.827, 0.1647, 0.6004], ["C", 0.1653, 0.6675, 0.5878], ["C", 0.3305, 0.0014, 0.5866], ["C", 0.1622, 0.1655, 0.588], ["C", 0.3303, 0.4983, 0.5878], ["C", 0.4979, 0.8318, 0.5864], ["C", 0.4957, 0.3322, 0.5869], ["C", 0.6661, 0.6688, 0.5868], ["C", 0.8316, 0.9998, 0.5869], ["C", 0.6632, 0.1667, 0.5858], ["C", 0.8315, 0.4993, 0.5856], ["C", 0.9986, 0.8335, 0.5871], ["C", 0.9954, 0.3311, 0.5864], ["Si", 0.1665, 0.6671, 0.5458], ["Si", 0.3324, 0.0004, 0.5452], ["Si", 0.1657, 0.1664, 0.5459], ["Si", 0.3325, 0.4995, 0.5457], ["Si", 0.4996, 0.8327, 0.545], ["Si", 0.4987, 0.3327, 0.5453], ["Si", 0.6666, 0.6673, 0.5452], ["Si", 0.8334, 0.9999, 0.5453], ["Si", 0.6664, 0.167, 0.5448], ["Si", 0.8332, 0.4999, 0.5448], ["Si", 0.9999, 0.8335, 0.5455], ["Si", 0.9993, 0.3328, 0.5453], ["C", 0.1667, 0.5, 0.5315], ["C", 0.3333, 0.8333, 0.5315], ["C", 0.1667, 1.0, 0.5315], ["C", 0.3333, 0.3333, 0.5315], ["C", 0.5, 0.6667, 0.5315], ["C", 0.5, 0.1667, 0.5315], ["C", 0.6667, 0.5, 0.5315], ["C", 0.8333, 0.8333, 0.5315], ["C", 0.6667, 1.0, 0.5315], ["C", 0.8333, 0.3333, 0.5315], ["C", 0.0, 0.6667, 0.5315], ["C", 0.0, 0.1667, 0.5315], ["Si", 0.1667, 0.5, 0.49], ["Si", 0.3333, 0.8333, 0.49], ["Si", 0.1667, 1.0, 0.49], ["Si", 0.3333, 0.3333, 0.49], ["Si", 0.5, 0.6667, 0.49], ["Si", 0.5, 0.1667, 0.49], ["Si", 0.6667, 0.5, 0.49], ["Si", 0.8333, 0.8333, 0.49], ["Si", 0.6667, 1.0, 0.49], ["Si", 0.8333, 0.3333, 0.49], ["Si", 0.0, 0.6667, 0.49], ["Si", 0.0, 0.1667, 0.49], ["C", 0.1667, 0.6667, 0.4762], ["C", 0.3333, 0.0, 0.4762], ["C", 0.1667, 0.1667, 0.4762], ["C", 0.3333, 0.5, 0.4762], ["C", 0.5, 0.8333, 0.4762], ["C", 0.5, 0.3333, 0.4762], ["C", 0.6667, 0.6667, 0.4762], ["C", 0.8333, 0.0, 0.4762], ["C", 0.6667, 0.1667, 0.4762], ["C", 0.8333, 0.5, 0.4762], ["C", 0.0, 0.8333, 0.4762], ["C", 0.0, 0.3333, 0.4762], ["Si", 0.1667, 0.6667, 0.4349], ["Si", 0.3333, 0.0, 0.4349], ["Si", 0.1667, 0.1667, 0.4349], ["Si", 0.3333, 0.5, 0.4349], ["Si", 0.5, 0.8333, 0.4349], ["Si", 0.5, 0.3333, 0.4349], ["Si", 0.6667, 0.6667, 0.4349], ["Si", 0.8333, 0.0, 0.4349], ["Si", 0.6667, 0.1667, 0.4349], ["Si", 0.8333, 0.5, 0.4349], ["Si", 0.0, 0.8333, 0.4349], ["Si", 0.0, 0.3333, 0.4349], ["C", 1.0, 0.5, 0.4212], ["C", 0.1667, 0.8333, 0.4212], ["C", 0.0, 0.0, 0.4212], ["C", 0.1667, 0.3333, 0.4212], ["C", 0.3333, 0.6667, 0.4212], ["C", 0.3333, 0.1667, 0.4212], ["C", 0.5, 0.5, 0.4212], ["C", 0.6667, 0.8333, 0.4212], ["C", 0.5, 1.0, 0.4212], ["C", 0.6667, 0.3333, 0.4212], ["C", 0.8333, 0.6667, 0.4212], ["C", 0.8333, 0.1667, 0.4212], ["Si", 1.0, 0.5, 0.3797], ["Si", 0.1667, 0.8333, 0.3797], ["Si", 0.0, 0.0, 0.3797], ["Si", 0.1667, 0.3333, 0.3797], ["Si", 0.3333, 0.6667, 0.3797], ["Si", 0.3333, 0.1667, 0.3797], ["Si", 0.5, 0.5, 0.3797], ["Si", 0.6667, 0.8333, 0.3797], ["Si", 0.5, 1.0, 0.3797], ["Si", 0.6667, 0.3333, 0.3797], ["Si", 0.8333, 0.6667, 0.3797], ["Si", 0.8333, 0.1667, 0.3797], ["C", 0.1667, 0.6667, 0.3659], ["C", 0.3333, 0.0, 0.3659], ["C", 0.1667, 0.1667, 0.3659], ["C", 0.3333, 0.5, 0.3659], ["C", 0.5, 0.8333, 0.3659], ["C", 0.5, 0.3333, 0.3659], ["C", 0.6667, 0.6667, 0.3659], ["C", 0.8333, 0.0, 0.3659], ["C", 0.6667, 0.1667, 0.3659], ["C", 0.8333, 0.5, 0.3659], ["C", 0.0, 0.8333, 0.3659], ["C", 0.0, 0.3333, 0.3659], ["H", 0.1667, 0.6667, 0.3424], ["H", 0.3333, 0.0, 0.3424], ["H", 0.1667, 0.1667, 0.3424], ["H", 0.3333, 0.5, 0.3424], ["H", 0.5, 0.8333, 0.3424], ["H", 0.5, 0.3333, 0.3424], ["H", 0.6667, 0.6667, 0.3424], ["H", 0.8333, 0.0, 0.3424], ["H", 0.6667, 0.1667, 0.3424], ["H", 0.8333, 0.5, 0.3424], ["H", 0.0, 0.8333, 0.3424], ["H", 0.0, 0.3333, 0.3424], ["Si", 0.0022, 0.4986, 0.0011], ["Si", 0.1667, 0.8361, 0.9991], ["Si", 0.9978, 0.0038, 0.0015], ["Si", 0.1666, 0.3363, 0.0], ["Si", 0.3323, 0.6647, 0.998], ["Si", 0.3314, 0.1696, 0.9992], ["Si", 0.5032, 0.5035, 0.9997], ["Si", 0.6689, 0.8349, 0.999], ["Si", 0.4996, 0.0067, 0.9987], ["Si", 0.6716, 0.3391, 0.9994], ["Si", 0.8384, 0.6679, 0.9985], ["Si", 0.8337, 0.1684, 0.0009], ["C", 0.1683, 0.6689, 0.0129], ["C", 0.3324, 0.0026, 0.0131], ["C", 0.1667, 0.1699, 0.0138], ["C", 0.3347, 0.5016, 0.0133], ["C", 0.4998, 0.8353, 0.0116], ["C", 0.5009, 0.335, 0.013], ["C", 0.6713, 0.6693, 0.0128], ["C", 0.8306, 0.0009, 0.0144], ["C", 0.6674, 0.1695, 0.0133], ["C", 0.8374, 0.5036, 0.0138], ["C", 0.0005, 0.8357, 0.0133], ["C", 0.0003, 0.3331, 0.0146], ["Si", 0.1674, 0.6674, 0.0547], ["Si", 0.3332, 0.0004, 0.0547], ["Si", 0.1671, 0.1675, 0.0552], ["Si", 0.3336, 0.5004, 0.0549], ["Si", 0.4998, 0.8336, 0.0542], ["Si", 0.5, 0.3334, 0.0547], ["Si", 0.6678, 0.6672, 0.0547], ["Si", 0.8323, 0.9998, 0.0555], ["Si", 0.6664, 0.167, 0.0549], ["Si", 0.8339, 0.5008, 0.0551], ["Si", 0.9999, 0.8333, 0.0549], ["Si", 0.0001, 0.3332, 0.0556], ["C", 0.1667, 0.5, 0.0688], ["C", 0.3333, 0.8333, 0.0688], ["C", 0.1667, 1.0, 0.0688], ["C", 0.3333, 0.3333, 0.0688], ["C", 0.5, 0.6667, 0.0688], ["C", 0.5, 0.1667, 0.0688], ["C", 0.6667, 0.5, 0.0688], ["C", 0.8333, 0.8333, 0.0688], ["C", 0.6667, 1.0, 0.0688], ["C", 0.8333, 0.3333, 0.0688], ["C", 0.0, 0.6667, 0.0688], ["C", 0.0, 0.1667, 0.0688], ["Si", 0.1667, 0.5, 0.1103], ["Si", 0.3333, 0.8333, 0.1103], ["Si", 0.1667, 1.0, 0.1103], ["Si", 0.3333, 0.3333, 0.1103], ["Si", 0.5, 0.6667, 0.1103], ["Si", 0.5, 0.1667, 0.1103], ["Si", 0.6667, 0.5, 0.1103], ["Si", 0.8333, 0.8333, 0.1103], ["Si", 0.6667, 1.0, 0.1103], ["Si", 0.8333, 0.3333, 0.1103], ["Si", 0.0, 0.6667, 0.1103], ["Si", 0.0, 0.1667, 0.1103], ["C", 0.1667, 0.6667, 0.1241], ["C", 0.3333, 0.0, 0.1241], ["C", 0.1667, 0.1667, 0.1241], ["C", 0.3333, 0.5, 0.1241], ["C", 0.5, 0.8333, 0.1241], ["C", 0.5, 0.3333, 0.1241], ["C", 0.6667, 0.6667, 0.1241], ["C", 0.8333, 0.0, 0.1241], ["C", 0.6667, 0.1667, 0.1241], ["C", 0.8333, 0.5, 0.1241], ["C", 0.0, 0.8333, 0.1241], ["C", 0.0, 0.3333, 0.1241], ["Si", 0.1667, 0.6667, 0.1655], ["Si", 0.3333, 0.0, 0.1655], ["Si", 0.1667, 0.1667, 0.1655], ["Si", 0.3333, 0.5, 0.1655], ["Si", 0.5, 0.8333, 0.1655], ["Si", 0.5, 0.3333, 0.1655], ["Si", 0.6667, 0.6667, 0.1655], ["Si", 0.8333, 0.0, 0.1655], ["Si", 0.6667, 0.1667, 0.1655], ["Si", 0.8333, 0.5, 0.1655], ["Si", 0.0, 0.8333, 0.1655], ["Si", 0.0, 0.3333, 0.1655], ["C", 1.0, 0.5, 0.1791], ["C", 0.1667, 0.8333, 0.1791], ["C", 0.0, 0.0, 0.1791], ["C", 0.1667, 0.3333, 0.1791], ["C", 0.3333, 0.6667, 0.1791], ["C", 0.3333, 0.1667, 0.1791], ["C", 0.5, 0.5, 0.1791], ["C", 0.6667, 0.8333, 0.1791], ["C", 0.5, 1.0, 0.1791], ["C", 0.6667, 0.3333, 0.1791], ["C", 0.8333, 0.6667, 0.1791], ["C", 0.8333, 0.1667, 0.1791], ["Si", 1.0, 0.5, 0.2206], ["Si", 0.1667, 0.8333, 0.2206], ["Si", 0.0, 0.0, 0.2206], ["Si", 0.1667, 0.3333, 0.2206], ["Si", 0.3333, 0.6667, 0.2206], ["Si", 0.3333, 0.1667, 0.2206], ["Si", 0.5, 0.5, 0.2206], ["Si", 0.6667, 0.8333, 0.2206], ["Si", 0.5, 1.0, 0.2206], ["Si", 0.6667, 0.3333, 0.2206], ["Si", 0.8333, 0.6667, 0.2206], ["Si", 0.8333, 0.1667, 0.2206], ["C", 0.1667, 0.6667, 0.2344], ["C", 0.3333, 0.0, 0.2344], ["C", 0.1667, 0.1667, 0.2344], ["C", 0.3333, 0.5, 0.2344], ["C", 0.5, 0.8333, 0.2344], ["C", 0.5, 0.3333, 0.2344], ["C", 0.6667, 0.6667, 0.2344], ["C", 0.8333, 0.0, 0.2344], ["C", 0.6667, 0.1667, 0.2344], ["C", 0.8333, 0.5, 0.2344], ["C", 0.0, 0.8333, 0.2344], ["C", 0.0, 0.3333, 0.2344], ["H", 0.1667, 0.6667, 0.2579], ["H", 0.3333, 0.0, 0.2579], ["H", 0.1667, 0.1667, 0.2579], ["H", 0.3333, 0.5, 0.2579], ["H", 0.5, 0.8333, 0.2579], ["H", 0.5, 0.3333, 0.2579], ["H", 0.6667, 0.6667, 0.2579], ["H", 0.8333, 0.0, 0.2579], ["H", 0.6667, 0.1667, 0.2579], ["H", 0.8333, 0.5, 0.2579], ["H", 0.0, 0.8333, 0.2579], ["H", 0.0, 0.3333, 0.2579], ["O", 0.8117, 0.1565, 0.6356], ["O", 0.0345, 0.5166, 0.7001], ["O", 0.3168, 0.2683, 0.7704], ["O", 0.3453, 0.6733, 0.6375], ["O", 0.6987, 0.0077, 0.9175], ["O", 0.0076, 0.4855, 0.9651], ["Ga", 0.4908, 0.8354, 0.6542], ["Dy", 0.3402, 0.45, 0.93], ["O", 0.2005, 0.1733, 0.6939], ["O", 0.8787, 0.8822, 0.917], ["O", 0.3468, 0.0322, 0.6923], ["O", 0.8495, 0.663, 0.9618], ["Dy", 0.131, 0.9977, 0.9334], ["O", 0.2484, 0.2689, 0.8327], ["O", 0.3301, 0.6558, 0.9619], ["O", 0.4045, 0.6876, 0.8187], ["O", 0.5245, 0.4148, 0.9111], ["Dy", 0.0747, 0.2592, 0.8671], ["O", 0.5495, 0.948, 0.7882], ["Ga", 0.6372, 0.033, 0.8818], ["Ga", 0.558, 0.7704, 0.792], ["O", 0.7527, 0.273, 0.6934], ["O", 0.5156, 0.5055, 0.6362], ["Dy", 0.4825, 0.6426, 0.8614], ["Ga", 0.2932, 0.9509, 0.8831], ["Dy", 0.4149, 0.2864, 0.8677], ["O", 0.8036, 0.5885, 0.8042], ["Ga", 0.0385, 0.1355, 0.7181], ["O", 0.6634, 0.8485, 0.6373], ["O", 0.6665, 0.885, 0.8609], ["Dy", 0.385, 0.2207, 0.7271], ["O", 0.1607, 0.3449, 0.9639], ["O", 0.3077, 0.7704, 0.7401], ["O", 0.5114, 0.3488, 0.684], ["O", 0.4843, 0.0908, 0.7419], ["O", 0.9495, 0.4232, 0.9098], ["O", 0.3209, 0.1611, 0.6382], ["O", 0.8395, 0.6763, 0.7419], ["O", 0.5504, 0.4895, 0.8393], ["Ga", 0.8294, 0.9452, 0.6635], ["Ga", 0.8298, 0.8821, 0.8783], ["Dy", 0.9248, 0.8269, 0.7808], ["O", 0.5272, 0.9191, 0.6896], ["O", 0.6826, 0.3496, 0.9642], ["Ga", 0.8493, 0.0192, 0.9396], ["O", 0.5014, 0.669, 0.9108], ["Dy", 0.54, 0.4323, 0.7889], ["O", 0.5029, 0.213, 0.8009], ["O", 0.8385, 0.4624, 0.8515], ["O", 0.9889, 0.2961, 0.8213], ["O", 0.5106, 0.5146, 0.964], ["Dy", 0.5589, 0.1619, 0.6687], ["Dy", 0.8314, 0.0443, 0.823], ["O", 0.8258, 0.6502, 0.6354], ["Ga", 0.7524, 0.5732, 0.8438], ["Dy", 0.9127, 0.4405, 0.8047], ["O", 0.4942, 0.9923, 0.634], ["Dy", 0.2503, 0.089, 0.8084], ["O", 0.788, 0.5638, 0.6891], ["O", 0.759, 0.683, 0.8755], ["O", 0.2953, 0.4242, 0.882], ["O", 0.4953, 0.0191, 0.9628], ["O", 0.8116, 0.1761, 0.8634], ["Dy", 0.5968, 0.6044, 0.7208], ["O", 0.1479, 0.3344, 0.6375], ["Dy", 0.0152, 0.6423, 0.9339], ["O", 0.0186, 0.1958, 0.9165], ["Ga", 0.9092, 0.8162, 0.7132], ["O", 0.9892, 0.0121, 0.966], ["Ga", 0.5864, 0.1349, 0.7772], ["O", 0.3211, 0.1679, 0.9631], ["O", 0.5884, 0.4119, 0.7422], ["O", 0.7424, 0.8312, 0.8027], ["Ga", 0.1929, 0.0135, 0.6664], ["O", 0.3223, 0.047, 0.849], ["Dy", 0.1395, 0.3013, 0.7877], ["O", 0.6634, 0.3384, 0.635], ["O", 0.0865, 0.299, 0.7391], ["O", 0.9853, 0.9708, 0.7388], ["O", 0.1561, 0.8343, 0.9629], ["O", 0.9899, 0.4904, 0.6356], ["Ga", 0.6657, 0.4913, 0.6572], ["O", 0.1667, 0.8488, 0.6374], ["Dy", 0.9446, 0.3104, 0.6686], ["Ga", 0.407, 0.929, 0.7175], ["O", 0.9868, 0.9878, 0.6381], ["O", 0.6788, 0.8402, 0.9625], ["O", 0.3142, 0.1179, 0.9044], ["O", 0.1214, 0.5348, 0.7784], ["O", 0.1273, 0.8193, 0.9028], ["Dy", 0.2814, 0.7679, 0.7882], ["O", 0.4357, 0.9039, 0.8902], ["O", 0.9149, 0.1069, 0.6874], ["O", 0.5193, 0.6256, 0.7648], ["O", 0.1429, 0.8581, 0.7931], ["O", 0.846, 0.1707, 0.9645], ["Dy", 0.4877, 0.8426, 0.9354], ["O", 0.0209, 0.0671, 0.7957], ["O", 0.6141, 0.2117, 0.8899], ["O", 0.3719, 0.5191, 0.7037], ["O", 0.7512, 0.8017, 0.6924], ["Dy", 0.519, 0.2208, 0.9339], ["Ga", 0.8075, 0.333, 0.881], ["Dy", 0.005, 0.6581, 0.6661], ["O", 0.7717, 0.2967, 0.7709], ["Dy", 0.203, 0.5354, 0.7292], ["O", 0.9722, 0.0259, 0.8569], ["Ga", 0.9905, 0.3233, 0.9417], ["Dy", 0.7989, 0.4315, 0.7266], ["O", 0.0541, 0.858, 0.6877], ["Dy", 0.3283, 0.3732, 0.6665], ["Dy", 0.6801, 0.6449, 0.9294]]}, "structure_after_r2scan": {"lattice_angstrom": [[9.228, 5.328, 0.0], [-9.228, 5.328, 0.0], [0.0, 0.0, 45.648]], "sites_fractional": [["Si", 0.9976, 0.4954, 0.6], ["Si", 0.1675, 0.835, 0.6014], ["Si", 0.9963, 0.9957, 0.6018], ["Si", 0.1611, 0.33, 0.6018], ["Si", 0.3329, 0.6644, 0.6014], ["Si", 0.3299, 0.1629, 0.6016], ["Si", 0.5027, 0.5002, 0.6003], ["Si", 0.6683, 0.8344, 0.6], ["Si", 0.4977, 0.9975, 0.5984], ["Si", 0.6664, 0.3323, 0.5986], ["Si", 0.8339, 0.6636, 0.5998], ["Si", 0.8275, 0.1638, 0.6008], ["C", 0.1664, 0.6659, 0.5879], ["C", 0.3318, 0.9995, 0.5866], ["C", 0.1639, 0.164, 0.5881], ["C", 0.3321, 0.4972, 0.5881], ["C", 0.4995, 0.8303, 0.5865], ["C", 0.4971, 0.3309, 0.5869], ["C", 0.6676, 0.6673, 0.5869], ["C", 0.8329, 0.9995, 0.587], ["C", 0.6639, 0.1649, 0.5859], ["C", 0.833, 0.4981, 0.5856], ["C", 0.9998, 0.832, 0.5871], ["C", 0.9969, 0.3294, 0.5867], ["Si", 0.1667, 0.6667, 0.5458], ["Si", 0.3326, 0.0001, 0.5452], ["Si", 0.166, 0.166, 0.546], ["Si", 0.3328, 0.4993, 0.5458], ["Si", 0.4999, 0.8323, 0.5451], ["Si", 0.4987, 0.3324, 0.5453], ["Si", 0.6669, 0.667, 0.5452], ["Si", 0.8336, 0.0, 0.5454], ["Si", 0.6665, 0.1666, 0.5448], ["Si", 0.8336, 0.4997, 0.5448], ["Si", 0.0001, 0.8332, 0.5455], ["Si", 0.9994, 0.3323, 0.5454], ["C", 0.1667, 0.5, 0.5315], ["C", 0.3333, 0.8333, 0.5315], ["C", 0.1667, 1.0, 0.5315], ["C", 0.3333, 0.3333, 0.5315], ["C", 0.5, 0.6667, 0.5315], ["C", 0.5, 0.1667, 0.5315], ["C", 0.6667, 0.5, 0.5315], ["C", 0.8333, 0.8333, 0.5315], ["C", 0.6667, 1.0, 0.5315], ["C", 0.8333, 0.3333, 0.5315], ["C", 0.0, 0.6667, 0.5315], ["C", 0.0, 0.1667, 0.5315], ["Si", 0.1667, 0.5, 0.49], ["Si", 0.3333, 0.8333, 0.49], ["Si", 0.1667, 1.0, 0.49], ["Si", 0.3333, 0.3333, 0.49], ["Si", 0.5, 0.6667, 0.49], ["Si", 0.5, 0.1667, 0.49], ["Si", 0.6667, 0.5, 0.49], ["Si", 0.8333, 0.8333, 0.49], ["Si", 0.6667, 1.0, 0.49], ["Si", 0.8333, 0.3333, 0.49], ["Si", 0.0, 0.6667, 0.49], ["Si", 0.0, 0.1667, 0.49], ["C", 0.1667, 0.6667, 0.4762], ["C", 0.3333, 0.0, 0.4762], ["C", 0.1667, 0.1667, 0.4762], ["C", 0.3333, 0.5, 0.4762], ["C", 0.5, 0.8333, 0.4762], ["C", 0.5, 0.3333, 0.4762], ["C", 0.6667, 0.6667, 0.4762], ["C", 0.8333, 0.0, 0.4762], ["C", 0.6667, 0.1667, 0.4762], ["C", 0.8333, 0.5, 0.4762], ["C", 0.0, 0.8333, 0.4762], ["C", 0.0, 0.3333, 0.4762], ["Si", 0.1667, 0.6667, 0.4349], ["Si", 0.3333, 0.0, 0.4349], ["Si", 0.1667, 0.1667, 0.4349], ["Si", 0.3333, 0.5, 0.4349], ["Si", 0.5, 0.8333, 0.4349], ["Si", 0.5, 0.3333, 0.4349], ["Si", 0.6667, 0.6667, 0.4349], ["Si", 0.8333, 0.0, 0.4349], ["Si", 0.6667, 0.1667, 0.4349], ["Si", 0.8333, 0.5, 0.4349], ["Si", 0.0, 0.8333, 0.4349], ["Si", 0.0, 0.3333, 0.4349], ["C", 1.0, 0.5, 0.4212], ["C", 0.1667, 0.8333, 0.4212], ["C", 0.0, 0.0, 0.4212], ["C", 0.1667, 0.3333, 0.4212], ["C", 0.3333, 0.6667, 0.4212], ["C", 0.3333, 0.1667, 0.4212], ["C", 0.5, 0.5, 0.4212], ["C", 0.6667, 0.8333, 0.4212], ["C", 0.5, 1.0, 0.4212], ["C", 0.6667, 0.3333, 0.4212], ["C", 0.8333, 0.6667, 0.4212], ["C", 0.8333, 0.1667, 0.4212], ["Si", 1.0, 0.5, 0.3797], ["Si", 0.1667, 0.8333, 0.3797], ["Si", 0.0, 0.0, 0.3797], ["Si", 0.1667, 0.3333, 0.3797], ["Si", 0.3333, 0.6667, 0.3797], ["Si", 0.3333, 0.1667, 0.3797], ["Si", 0.5, 0.5, 0.3797], ["Si", 0.6667, 0.8333, 0.3797], ["Si", 0.5, 1.0, 0.3797], ["Si", 0.6667, 0.3333, 0.3797], ["Si", 0.8333, 0.6667, 0.3797], ["Si", 0.8333, 0.1667, 0.3797], ["C", 0.1667, 0.6667, 0.3659], ["C", 0.3333, 0.0, 0.3659], ["C", 0.1667, 0.1667, 0.3659], ["C", 0.3333, 0.5, 0.3659], ["C", 0.5, 0.8333, 0.3659], ["C", 0.5, 0.3333, 0.3659], ["C", 0.6667, 0.6667, 0.3659], ["C", 0.8333, 0.0, 0.3659], ["C", 0.6667, 0.1667, 0.3659], ["C", 0.8333, 0.5, 0.3659], ["C", 0.0, 0.8333, 0.3659], ["C", 0.0, 0.3333, 0.3659], ["H", 0.1667, 0.6667, 0.3424], ["H", 0.3333, 0.0, 0.3424], ["H", 0.1667, 0.1667, 0.3424], ["H", 0.3333, 0.5, 0.3424], ["H", 0.5, 0.8333, 0.3424], ["H", 0.5, 0.3333, 0.3424], ["H", 0.6667, 0.6667, 0.3424], ["H", 0.8333, 0.0, 0.3424], ["H", 0.6667, 0.1667, 0.3424], ["H", 0.8333, 0.5, 0.3424], ["H", 0.0, 0.8333, 0.3424], ["H", 0.0, 0.3333, 0.3424], ["Si", 0.0023, 0.4975, 0.0014], ["Si", 0.1663, 0.8353, 0.9996], ["Si", 0.9989, 0.0033, 0.0016], ["Si", 0.1688, 0.3372, 0.0005], ["Si", 0.3307, 0.6656, 0.9985], ["Si", 0.3329, 0.1688, 0.9988], ["Si", 0.5004, 0.5019, 0.9994], ["Si", 0.6666, 0.8323, 0.0003], ["Si", 0.5002, 0.0037, 0.9988], ["Si", 0.6701, 0.3377, 0.9993], ["Si", 0.8377, 0.6666, 0.999], ["Si", 0.8365, 0.1693, 0.0006], ["C", 0.1669, 0.6685, 0.0134], ["C", 0.3334, 0.0019, 0.0129], ["C", 0.1679, 0.1692, 0.0136], ["C", 0.3351, 0.5027, 0.0137], ["C", 0.4996, 0.8343, 0.0124], ["C", 0.5004, 0.3346, 0.0129], ["C", 0.6697, 0.667, 0.0129], ["C", 0.831, 0.0002, 0.0142], ["C", 0.6685, 0.1688, 0.0129], ["C", 0.8365, 0.5017, 0.0138], ["C", 0.0001, 0.8353, 0.0135], ["C", 0.0013, 0.3327, 0.0148], ["Si", 0.1669, 0.6673, 0.0549], ["Si", 0.3333, 0.0004, 0.0546], ["Si", 0.1675, 0.1674, 0.055], ["Si", 0.3337, 0.5005, 0.0549], ["Si", 0.4996, 0.8334, 0.0545], ["Si", 0.4997, 0.3332, 0.0546], ["Si", 0.6673, 0.6664, 0.0547], ["Si", 0.8324, 0.9999, 0.0554], ["Si", 0.6669, 0.1669, 0.0547], ["Si", 0.8337, 0.5004, 0.055], ["Si", 0.9998, 0.8332, 0.055], ["Si", 0.0001, 0.333, 0.0556], ["C", 0.1667, 0.5, 0.0688], ["C", 0.3333, 0.8333, 0.0688], ["C", 0.1667, 1.0, 0.0688], ["C", 0.3333, 0.3333, 0.0688], ["C", 0.5, 0.6667, 0.0688], ["C", 0.5, 0.1667, 0.0688], ["C", 0.6667, 0.5, 0.0688], ["C", 0.8333, 0.8333, 0.0688], ["C", 0.6667, 1.0, 0.0688], ["C", 0.8333, 0.3333, 0.0688], ["C", 0.0, 0.6667, 0.0688], ["C", 0.0, 0.1667, 0.0688], ["Si", 0.1667, 0.5, 0.1103], ["Si", 0.3333, 0.8333, 0.1103], ["Si", 0.1667, 1.0, 0.1103], ["Si", 0.3333, 0.3333, 0.1103], ["Si", 0.5, 0.6667, 0.1103], ["Si", 0.5, 0.1667, 0.1103], ["Si", 0.6667, 0.5, 0.1103], ["Si", 0.8333, 0.8333, 0.1103], ["Si", 0.6667, 1.0, 0.1103], ["Si", 0.8333, 0.3333, 0.1103], ["Si", 0.0, 0.6667, 0.1103], ["Si", 0.0, 0.1667, 0.1103], ["C", 0.1667, 0.6667, 0.1241], ["C", 0.3333, 0.0, 0.1241], ["C", 0.1667, 0.1667, 0.1241], ["C", 0.3333, 0.5, 0.1241], ["C", 0.5, 0.8333, 0.1241], ["C", 0.5, 0.3333, 0.1241], ["C", 0.6667, 0.6667, 0.1241], ["C", 0.8333, 0.0, 0.1241], ["C", 0.6667, 0.1667, 0.1241], ["C", 0.8333, 0.5, 0.1241], ["C", 0.0, 0.8333, 0.1241], ["C", 0.0, 0.3333, 0.1241], ["Si", 0.1667, 0.6667, 0.1655], ["Si", 0.3333, 0.0, 0.1655], ["Si", 0.1667, 0.1667, 0.1655], ["Si", 0.3333, 0.5, 0.1655], ["Si", 0.5, 0.8333, 0.1655], ["Si", 0.5, 0.3333, 0.1655], ["Si", 0.6667, 0.6667, 0.1655], ["Si", 0.8333, 0.0, 0.1655], ["Si", 0.6667, 0.1667, 0.1655], ["Si", 0.8333, 0.5, 0.1655], ["Si", 0.0, 0.8333, 0.1655], ["Si", 0.0, 0.3333, 0.1655], ["C", 1.0, 0.5, 0.1791], ["C", 0.1667, 0.8333, 0.1791], ["C", 0.0, 0.0, 0.1791], ["C", 0.1667, 0.3333, 0.1791], ["C", 0.3333, 0.6667, 0.1791], ["C", 0.3333, 0.1667, 0.1791], ["C", 0.5, 0.5, 0.1791], ["C", 0.6667, 0.8333, 0.1791], ["C", 0.5, 1.0, 0.1791], ["C", 0.6667, 0.3333, 0.1791], ["C", 0.8333, 0.6667, 0.1791], ["C", 0.8333, 0.1667, 0.1791], ["Si", 1.0, 0.5, 0.2206], ["Si", 0.1667, 0.8333, 0.2206], ["Si", 0.0, 0.0, 0.2206], ["Si", 0.1667, 0.3333, 0.2206], ["Si", 0.3333, 0.6667, 0.2206], ["Si", 0.3333, 0.1667, 0.2206], ["Si", 0.5, 0.5, 0.2206], ["Si", 0.6667, 0.8333, 0.2206], ["Si", 0.5, 1.0, 0.2206], ["Si", 0.6667, 0.3333, 0.2206], ["Si", 0.8333, 0.6667, 0.2206], ["Si", 0.8333, 0.1667, 0.2206], ["C", 0.1667, 0.6667, 0.2344], ["C", 0.3333, 0.0, 0.2344], ["C", 0.1667, 0.1667, 0.2344], ["C", 0.3333, 0.5, 0.2344], ["C", 0.5, 0.8333, 0.2344], ["C", 0.5, 0.3333, 0.2344], ["C", 0.6667, 0.6667, 0.2344], ["C", 0.8333, 0.0, 0.2344], ["C", 0.6667, 0.1667, 0.2344], ["C", 0.8333, 0.5, 0.2344], ["C", 0.0, 0.8333, 0.2344], ["C", 0.0, 0.3333, 0.2344], ["H", 0.1667, 0.6667, 0.2579], ["H", 0.3333, 0.0, 0.2579], ["H", 0.1667, 0.1667, 0.2579], ["H", 0.3333, 0.5, 0.2579], ["H", 0.5, 0.8333, 0.2579], ["H", 0.5, 0.3333, 0.2579], ["H", 0.6667, 0.6667, 0.2579], ["H", 0.8333, 0.0, 0.2579], ["H", 0.6667, 0.1667, 0.2579], ["H", 0.8333, 0.5, 0.2579], ["H", 0.0, 0.8333, 0.2579], ["H", 0.0, 0.3333, 0.2579], ["O", 0.81, 0.1579, 0.6363], ["O", 0.0486, 0.5163, 0.6998], ["O", 0.3371, 0.2605, 0.7693], ["O", 0.3466, 0.6714, 0.6377], ["O", 0.7034, 0.011, 0.9186], ["O", 0.0092, 0.484, 0.9656], ["Ga", 0.4971, 0.8325, 0.6533], ["Dy", 0.3342, 0.4148, 0.927], ["O", 0.2156, 0.1644, 0.6945], ["O", 0.8783, 0.881, 0.9178], ["O", 0.3682, 0.0283, 0.6924], ["O", 0.8483, 0.6614, 0.9623], ["Dy", 0.1341, 0.995, 0.9336], ["O", 0.2677, 0.2611, 0.8294], ["O", 0.3256, 0.665, 0.9628], ["O", 0.4298, 0.6922, 0.8171], ["O", 0.5351, 0.4041, 0.9114], ["Dy", 0.1004, 0.2578, 0.8643], ["O", 0.6271, 0.9716, 0.7905], ["Ga", 0.6469, 0.0343, 0.8819], ["Ga", 0.59, 0.7708, 0.7922], ["O", 0.7682, 0.2713, 0.6943], ["O", 0.5189, 0.5021, 0.6366], ["Dy", 0.5089, 0.6348, 0.8605], ["Ga", 0.2951, 0.9484, 0.8833], ["Dy", 0.4382, 0.2805, 0.8666], ["O", 0.8246, 0.5831, 0.8031], ["Ga", 0.052, 0.1308, 0.7176], ["O", 0.6687, 0.8456, 0.6374], ["O", 0.6748, 0.8873, 0.8619], ["Dy", 0.4059, 0.2145, 0.7264], ["O", 0.1682, 0.3476, 0.9647], ["O", 0.336, 0.7655, 0.7404], ["O", 0.5214, 0.3418, 0.6836], ["O", 0.4988, 0.0785, 0.7437], ["O", 0.9441, 0.4219, 0.9117], ["O", 0.3255, 0.1582, 0.6383], ["O", 0.8623, 0.6728, 0.7414], ["O", 0.5713, 0.4795, 0.8376], ["Ga", 0.8355, 0.94, 0.6636], ["Ga", 0.8372, 0.881, 0.8787], ["Dy", 0.9411, 0.8186, 0.7814], ["O", 0.547, 0.9162, 0.6889], ["O", 0.6759, 0.3458, 0.964], ["Ga", 0.83, 0.9947, 0.9435], ["O", 0.5, 0.6555, 0.9102], ["Dy", 0.5595, 0.4244, 0.7882], ["O", 0.5249, 0.2054, 0.8007], ["O", 0.8624, 0.468, 0.8513], ["O", 0.0061, 0.2907, 0.8204], ["O", 0.5025, 0.5109, 0.9637], ["Dy", 0.5809, 0.1614, 0.668], ["Dy", 0.8401, 0.0387, 0.8229], ["O", 0.8304, 0.6487, 0.6356], ["Ga", 0.7729, 0.5755, 0.8426], ["Dy", 0.9343, 0.4399, 0.8045], ["O", 0.4953, 0.988, 0.6342], ["Dy", 0.2725, 0.0811, 0.8071], ["O", 0.7939, 0.5569, 0.689], ["O", 0.7577, 0.6802, 0.8738], ["O", 0.3275, 0.4183, 0.8775], ["O", 0.498, 0.011, 0.9628], ["O", 0.8281, 0.1761, 0.864], ["Dy", 0.6129, 0.5965, 0.7197], ["O", 0.1538, 0.3309, 0.6379], ["Dy", 0.0143, 0.6404, 0.9351], ["O", 0.0849, 0.2542, 0.9134], ["Ga", 0.9258, 0.8164, 0.7136], ["O", 0.9901, 0.0105, 0.9658], ["Ga", 0.6165, 0.1338, 0.7772], ["O", 0.326, 0.1665, 0.9624], ["O", 0.6075, 0.4064, 0.7414], ["O", 0.7628, 0.8123, 0.8082], ["Ga", 0.2118, 0.0078, 0.6669], ["O", 0.3352, 0.0412, 0.8487], ["Dy", 0.1536, 0.2849, 0.787], ["O", 0.6684, 0.336, 0.6347], ["O", 0.1028, 0.2953, 0.7385], ["O", 0.9959, 0.9684, 0.7395], ["O", 0.1537, 0.8342, 0.9634], ["O", 0.9933, 0.487, 0.6357], ["Ga", 0.6715, 0.4876, 0.6567], ["O", 0.1709, 0.8453, 0.6375], ["Dy", 0.9574, 0.3087, 0.6683], ["Ga", 0.4306, 0.9251, 0.7174], ["O", 0.9873, 0.9838, 0.6378], ["O", 0.6727, 0.8332, 0.9634], ["O", 0.3176, 0.1183, 0.9038], ["O", 0.1394, 0.5329, 0.7774], ["O", 0.1308, 0.8177, 0.9033], ["Dy", 0.2966, 0.7551, 0.7875], ["O", 0.4437, 0.913, 0.8924], ["O", 0.927, 0.1038, 0.6872], ["O", 0.5544, 0.6294, 0.7644], ["O", 0.1588, 0.8466, 0.7931], ["O", 0.8566, 0.1702, 0.9639], ["Dy", 0.4846, 0.8301, 0.9345], ["O", 0.0338, 0.0554, 0.7959], ["O", 0.6237, 0.2139, 0.8876], ["O", 0.3852, 0.5103, 0.7039], ["O", 0.7663, 0.7989, 0.6929], ["Dy", 0.5256, 0.2035, 0.9334], ["Ga", 0.8217, 0.3332, 0.8804], ["Dy", 0.0091, 0.6541, 0.6657], ["O", 0.7945, 0.3026, 0.7703], ["Dy", 0.2173, 0.53, 0.7284], ["O", 0.9837, 0.0224, 0.8579], ["Ga", 0.0041, 0.3265, 0.9414], ["Dy", 0.8223, 0.4351, 0.727], ["O", 0.0722, 0.8554, 0.6888], ["Dy", 0.3349, 0.3628, 0.6664], ["Dy", 0.6721, 0.6269, 0.9302]]}, "definitions": "The barrier for holes is the channel's valence edge less the insulator's, and that for electrons is the insulator's conduction edge less the channel's. By our own rule, the glass's valence edge passes over one filled level for every 20 anions, which in oxides usually puts it 0.2 to 0.7 eV under the highest, and with nitrogen can put it further. Its conduction edge passes over up to as many empty levels that are spread over fewer than ten atoms.", "run_times": ["r²SCAN and HSE06 on the channel's crystal in our DFT code (8 atoms): 8 s on 16 vCPUs (Intel Xeon).", "melt, quench and vibrations of the glass with PET-MAD, 6 runs (105 atoms): 1,174 to 2,427 s each on 4 vCPUs (AMD EPYC, Intel Xeon).", "r²SCAN relaxation of the glass in our DFT code, 6 runs (105 atoms): 135 to 325 s each on 16 vCPUs (AMD EPYC, Intel Xeon).", "levels of the glass in our DFT code, once with HSE06 and twice with dielectric-dependent PBE0, 6 runs (105 atoms): 336 to 485 s each on 16 vCPUs (AMD EPYC, Intel Xeon).", "melt and quench of the insulator on the channel with PET-MAD, 10 runs (280 atoms): 1,109 to 2,265 s each on 16 vCPUs (AMD EPYC).", "r²SCAN relaxation of the stack in our DFT code, 10 runs (376 atoms): 251 to 474 s each on 16 vCPUs (AMD EPYC, Intel Xeon)."]}